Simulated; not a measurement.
{"formula": "Zn2Ti3O8", "space_group": "P4_332", "property": "dielectric response", "method": {"name": "r²SCAN perturbation theory, at 0 K", "program": "dft", "known_error": "In our tests against measurements, in r²SCAN, electronic permittivities under 5, in transition metals' compounds, were typically 10% off (4 crystals), and static ones from 20 to 40 were 16% off (20, mostly measured at room temperature)."}, "notes": ["The indices and the reflectance, at normal incidence, hold well below the gap and above the vibrations, and the polarisability is by Clausius and Mossotti's relation.", "Tensors have x along a and y in the plane of a and b, and a Born tensor is that of the atom at its site's listed position, with a row for each direction of the field. An element's sites are numbered in the structure's order.", "The listed frequencies are harmonic, at Γ and transverse, with each degenerate set given once. Stability away from Γ wasn't calculated.", "The remaining notes are on the crystal's structure and ground state.", "In a wide-gap oxide of Ti, V, Nb, Ta, Mo or W, the gap in r²SCAN is typically 0 to 15% below the measured edge of absorption, by our tests."], "caution": "The crystal's structure or ground state is in some doubt; see the notes after the results.", "values": {"static_permittivity": 22.8, "electronic_permittivity": 4.94, "ionic_permittivity": 17.9, "refractive_index": 2.22, "principal_refractive_indices": [2.223, 2.223, 2.223], "birefringence": 0.0, "reflectance_below_the_gap": 0.144, "electronic_polarisability_Å3_per_formula_unit": 19.9, "static_permittivity_tensor": [[22.8, 0, 0], [0, 22.8, 0], [0, 0, 22.8]], "electronic_permittivity_tensor": [[4.94, 0, 0], [0, 4.94, 0], [0, 0, 4.94]], "born_charges_e": [{"site": "Zn", "mean": 2.48, "tensor": [[2.48, 0.09, -0.31], [-0.31, 2.48, 0.09], [0.09, -0.31, 2.48]]}, {"site": "Ti", "mean": 4.95, "tensor": [[4.62, 0.13, 0.13], [-0.69, 5.11, 1.36], [-0.69, 1.36, 5.11]]}, {"site": "O1", "mean": -2.49, "tensor": [[-2.49, -0.14, 0.23], [0.23, -2.49, -0.14], [-0.14, 0.23, -2.49]]}, {"site": "O2", "mean": -2.47, "tensor": [[-3.46, -0.37, -0.5], [-0.45, -1.16, 0.08], [-0.44, 0.4, -2.79]]}], "infrared_active_frequencies_cm-1": [116, 152, 168, 181, 202, 223, 293, 306, 332, 368, 384, 424, 438, 461, 525, 554, 633, 717, 737], "permittivity_that_each_adds": [1.01, 1.03, 0.47, 2.18, 1.19, 2.17, 0.34, 4.45, 2.15, 0.0, 0.0, 0.25, 0.06, 0.04, 1.59, 0.72, 0.0, 0.2, 0.02], "other_optical_frequencies_cm-1": [107, 115, 116, 132, 133, 138, 151, 163, 177, 184, 206, 223, 228, 246, 258, 263, 279, 306, 307, 316, 364, 365, 376, 398, 402, 407, 408, 436, 459, 461, 464, 474, 533, 541, 557, 569, 581, 627, 640, 645, 698, 704, 722, 736, 738], "highest_polar_longitudinal_frequency_cm-1": 790}, "structure": {"cell": {"a": 8.376}, "sites": [["Zn", "8c", 0.2566, 0.2566, 0.2566], ["Ti", "12d", 0.125, 0.3628, 0.8872], ["O", "8c", 0.3917, 0.3917, 0.3917], ["O", "24e", 0.1071, 0.1397, 0.3912]], "relaxed_in": "r²SCAN", "starting_structure": "a calculated one from the Open Quantum Materials Database"}, "ground_state": {"method": "r²SCAN", "program": "dft", "energy_above_hull_meV_per_atom": 0, "magnetic_order": "none"}, "notes_on_the_results": {"notes": ["Of the 17.9 that the ions add to the mean permittivity, 4.45 comes from the vibration at 306 cm⁻¹ (kinetic energy 54% O, 35% Ti and 11% Zn), 2.18 from that at 181 cm⁻¹ (40% Zn, 32% O and 28% Ti) and 2.17 from that at 223 cm⁻¹ (75% O and 25% Ti). The lowest vibration that adds 0.1 or more is at 116 cm⁻¹ (58% Ti, 25% Zn and 16% O), and adds 1.01. The polar vibrations' mean frequency, weighted by what each adds and taken over inverse squares, is 224 cm⁻¹.", "The lowest optical vibration's kinetic energy is 58% Zn, 28% Ti and 14% O, and the highest one's 98% O.", "The structure's symmetry forbids piezoelectricity.", "The remaining notes are on the crystal's structure and ground state.", "Learned potentials relaxed some other structures of this formula and put them higher, and DFT didn't calculate them, so one may still be lower."]}, "run_times": {"this_property": ["r²SCAN DFPT Γ-point phonons, permittivity and Born charges with their ground state (52 atoms, 3×3×3 k-mesh, 4×4×4 k-mesh for the field's response in a reduced basis): 20 min on 16 vCPUs (AMD EPYC)."]}}